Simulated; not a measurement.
{"formula": "Fe2MnGa", "space_group": "Fm-3m", "property": "relaxed structure and ground state", "method": {"name": "LDA", "program": "dft", "in_general": "The crystal is relaxed with density functional theory in a plane-wave PAW code, using LDA, the local density approximation, with spin. DFT starts from a learned potential's guess (PET-MAD or PET-OMat) where that lies near the starting structure, and from the starting structure too where the guess goes far. A few collinear magnetic orders are tried wherever a moment survives, and the relaxation keeps the starting symmetry unless such an order lowers it. All this is at 0 K, for perfectly ordered crystals, without zero-point energy, spin–orbit coupling, a Hubbard U or long-range dispersion forces.", "caveats": ["Its PAW files were made for PBE, and in tests two programs' LDA formation energies typically differed by 0.01 eV per atom, and by 0.02 in oxides."]}, "values": {"volume_Å3_per_atom": 10.67, "density_g_per_cm3": 9.2, "formation_energy_eV_per_atom": -0.055, "band_gap_eV": 0.0, "magnetic_order": "antiferromagnetic", "net_spin_moment_μB_per_formula_unit": 0.0, "largest_atomic_spin_moment_μB": 2.07}, "structure": {"cell": {"a": 5.548}, "sites": [["Fe", "8c", 0.25, 0.25, 0.25], ["Mn", "4a", 0, 0, 0], ["Ga", "4b", 0.5, 0.5, 0.5]], "relaxed_in": "LDA", "starting_structure": "a calculated one from the Materials Project", "before_relaxation": {"space_group": "Fm-3m", "cell": {"a": 5.693}, "sites": [["Fe", "8c", 0.25, 0.25, 0.25], ["Mn", "4a", 0, 0, 0], ["Ga", "4b", 0.5, 0.5, 0.5]]}}, "notes_on_the_results": {"notes": ["Relaxed Fe₂MnGa: space group Fm-3m, 4 atoms in the primitive cell, 10.67 Å³ per atom, 9.20 g/cm³", "Neighbours: Fe has 4 Ga at 2.40 Å, 4 Mn at 2.40 Å and 6 Fe at 2.77 Å. Mn has 8 Fe at 2.40 Å and 6 Ga at 2.77 Å. Ga has 8 Fe at 2.40 Å and 6 Mn at 2.77 Å. The shortest Mn–Mn distance is 3.92 Å and Ga–Ga 3.92 Å.", "Formation energy: −0.055 eV per atom, from hcp Fe (space group P6_3/mmc; LDA puts this form 160 meV per atom lower than bcc Fe), α-Mn (space group I-43m) and α-Ga (space group Cmce).", "Magnetism: antiferromagnetic, with no net moment. Spins are opposed in 2/3 of the Mn–Mn pairs at 3.92 Å and in 1/3 at 5.55 Å. The moments within atomic spheres, whose radii are about 0.4 of each atom's shortest bond and so grow with it, are Mn ±2.07 μB.", "This is the lowest state found from 15 collinear starts. On the structure relaxed from parallel spins, rougher runs with fewer k-points give the states these energies in meV per Mn, by the share of Mn–Mn pairs that are opposed: this order (2/3 at 3.93 Å and 1/3 at 5.55 Å), −38; half at 3.93 Å and all at 5.55 Å, −35; 2/3 at 3.93 Å and none at 5.55 Å, −31; 1/3 at 3.93 Å and 1/3 at 5.55 Å, −21; parallel, 0. With each relaxed and with the full k-points, this state lies 38 meV per Mn below parallel spins. The list leaves out the state without moments, which lies at +445.", "Band gap (LDA): none, or under 0.05 eV, as the valence and conduction bands touch or nearly do. The density of states at the Fermi level, averaged over about 0.1 eV, is 0.15 per eV per atom."]}, "run_times": {"this_calculation": ["The learned potential PET-OMat, first guess at the structure, which DFT may not use (4 atoms): 9 s on 4 vCPUs (AMD EPYC).", "LDA single point, 19 runs: from 3 s (4 atoms, 9×9×9 k-mesh, light settings) to 19 s (16 atoms, 256 k-points, spin-polarised, light settings) on 4 vCPUs (AMD EPYC), summing to 2.1 min.", "LDA single point, 2 runs (spin-polarised): 7 s (8 atoms, 3,456 k-points) and 76 s (16 atoms, 1,728 k-points) on 16 vCPUs (AMD EPYC).", "LDA relaxation, 2 runs (4 atoms, spin-polarised): 7 s (1,024 k-points, 5 steps) and 8 s (17×17×17 k-mesh, 2 steps) on 4 vCPUs (AMD EPYC).", "LDA relaxation, 3 runs (spin-polarised): from 5 s (4 atoms, 6,912 k-points, 2 steps) to 33 s (16 atoms, 1,728 k-points, 5 steps) on 16 vCPUs (AMD EPYC), summing to 55 s.", "LDA single point with band energies, 4 runs (16 atoms, 1,728 k-points, spin-polarised): from 22 s (bands at 114 k-points) to 52 s (bands at 12 k-points) on 16 vCPUs (AMD EPYC), summing to 2.5 min.", "Together these used 88 vCPU-minutes."]}}